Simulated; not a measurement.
{"material": "amorphous Si₀.₇Nb₀.₃O₂.₁₅ on 4H-SiC", "family": "amorphous insulators on GaN and silicon carbide", "design": {"channel": "4H-SiC", "host": "Si", "guest": "Nb", "share": 0.3, "nitrogen": 0}, "what": "one periodic stack of amorphous Si₀.₇Nb₀.₃O₂.₁₅ and 4H-SiC(0001), with two interfaces", "formula": "Nb10C120H24O83Si143", "method": "Quenched from the melt with the learned potential PET-MAD, and partly relaxed in r²SCAN with the channel's inner planes held. The barriers use this stack's line-up, HSE06 edges for the channel, and dielectric-dependent PBE0 edges for the vibrating glass. The channel is two mirrored halves, whose backs are capped with hydrogen and face each other across a gap.", "check_against_measurements": {"summary": "Barriers for holes were compared with 18 photoemission values from three groups, mostly of simple oxides on GaN. A change of insulator within one group's values was 0.63 eV off, against 1.03 eV for predicting no change, but among the metal oxides alone it was hardly better than predicting no change. Barriers for electrons failed the same check (1.6 eV off, no better than no change), and oxynitrides, the interface's own dipole and the other properties are unchecked.", "properties": {"barrier for holes": {"bar": "missed, with an error in a change of 0.63 eV, where 0.5 was allowed and predicting no change gives 1.03", "least_change_taken_as_resolved": "0.65 eV"}}, "failed": {"barrier for electrons": "an error in a change of 1.63 eV, against a bar of 0.50 and 1.60 for predicting no change"}}, "known_limit": "Against 12 measured cases on GaN and SiC, ten of this method's conduction edges were within about 0.8 eV, as often high as low. MgO's was about 3 eV too low, and that of an oxide of Al and Ti 1.5 eV too high. So a change in the barrier for electrons between insulators was no better than predicting none.", "caveats": ["By our own rule, a cell is partly crystallised if its cations' strongest Bragg peak is over half a perfect crystal's. Glassy ones have 0.15 to 0.4 of it, and some lie between.", "The hybrid's gaps of these glasses can miss those of real films by about 2 eV either way. Silica's is 9.9 eV against a measured 8.9 (Afanas'ev and Stesmans, 2000), and MgO's barriers on GaN are 2.3 eV for holes and 0.1 for electrons, against a measured 1.2 and 2.8 (Supardan and colleagues, 2019)."], "against_photoemission": "This very pair wasn't compared. In the check's SiO₂ on 4H-SiC, the insulator's conduction edge over the channel's valence edge is 0.13 eV above one group's measured value, and the barrier for holes is 0.88 eV above one group's measured value. This design may miss by another amount.", "quench_ps": 13.8, "partly_crystallised": false, "strongest_bragg_peak_of_the_cations": 0.208, "barriers_ev": {"electrons": 0.304, "holes": 4.123}, "r2scan_gap_at_one_k_point_ev": 1.375, "largest_force_left_ev_angstrom": 0.127, "structure_from_learned_potential": {"lattice_angstrom": [[9.228, 5.328, 0.0], [-9.228, 5.328, 0.0], [0.0, 0.0, 48.066]], "sites_fractional": [["Si", 0.9985, 0.5065, 0.5704], ["Si", 0.1646, 0.8347, 0.569], ["Si", 0.994, 0.0001, 0.5714], ["Si", 0.1701, 0.336, 0.5709], ["Si", 0.3367, 0.6693, 0.5713], ["Si", 0.3297, 0.1635, 0.5696], ["Si", 0.5035, 0.4998, 0.5692], ["Si", 0.6619, 0.8337, 0.5702], ["Si", 0.4905, 0.9992, 0.57], ["Si", 0.6663, 0.3324, 0.5695], ["Si", 0.8323, 0.6675, 0.5695], ["Si", 0.8317, 0.1712, 0.5703], ["C", 0.169, 0.6685, 0.5576], ["C", 0.3294, 0.0, 0.5553], ["C", 0.1633, 0.1662, 0.5578], ["C", 0.3354, 0.5022, 0.5575], ["C", 0.4976, 0.8357, 0.5571], ["C", 0.4983, 0.3304, 0.557], ["C", 0.6669, 0.6697, 0.5567], ["C", 0.83, 0.002, 0.5579], ["C", 0.6625, 0.1644, 0.5571], ["C", 0.8305, 0.5001, 0.5562], ["C", 0.9979, 0.8356, 0.5572], ["C", 0.0017, 0.3374, 0.5582], ["Si", 0.1675, 0.6669, 0.5181], ["Si", 0.3328, 0.0, 0.5171], ["Si", 0.1657, 0.1662, 0.5182], ["Si", 0.3335, 0.5006, 0.518], ["Si", 0.4993, 0.8337, 0.5179], ["Si", 0.4997, 0.3325, 0.5177], ["Si", 0.6668, 0.6673, 0.5177], ["Si", 0.8327, 0.0003, 0.5182], ["Si", 0.6657, 0.1659, 0.5178], ["Si", 0.8327, 0.4999, 0.5175], ["Si", 0.9997, 0.8341, 0.5179], ["Si", 0.0005, 0.3342, 0.5183], ["C", 0.1667, 0.5, 0.5048], ["C", 0.3333, 0.8333, 0.5048], ["C", 0.1667, 1.0, 0.5048], ["C", 0.3333, 0.3333, 0.5048], ["C", 0.5, 0.6667, 0.5048], ["C", 0.5, 0.1667, 0.5048], ["C", 0.6667, 0.5, 0.5048], ["C", 0.8333, 0.8333, 0.5048], ["C", 0.6667, 1.0, 0.5048], ["C", 0.8333, 0.3333, 0.5048], ["C", 0.0, 0.6667, 0.5048], ["C", 0.0, 0.1667, 0.5048], ["Si", 0.1667, 0.5, 0.4654], ["Si", 0.3333, 0.8333, 0.4654], ["Si", 0.1667, 1.0, 0.4654], ["Si", 0.3333, 0.3333, 0.4654], ["Si", 0.5, 0.6667, 0.4654], ["Si", 0.5, 0.1667, 0.4654], ["Si", 0.6667, 0.5, 0.4654], ["Si", 0.8333, 0.8333, 0.4654], ["Si", 0.6667, 1.0, 0.4654], ["Si", 0.8333, 0.3333, 0.4654], ["Si", 0.0, 0.6667, 0.4654], ["Si", 0.0, 0.1667, 0.4654], ["C", 0.1667, 0.6667, 0.4522], ["C", 0.3333, 0.0, 0.4522], ["C", 0.1667, 0.1667, 0.4522], ["C", 0.3333, 0.5, 0.4522], ["C", 0.5, 0.8333, 0.4522], ["C", 0.5, 0.3333, 0.4522], ["C", 0.6667, 0.6667, 0.4522], ["C", 0.8333, 0.0, 0.4522], ["C", 0.6667, 0.1667, 0.4522], ["C", 0.8333, 0.5, 0.4522], ["C", 0.0, 0.8333, 0.4522], ["C", 0.0, 0.3333, 0.4522], ["Si", 0.1667, 0.6667, 0.413], ["Si", 0.3333, 0.0, 0.413], ["Si", 0.1667, 0.1667, 0.413], ["Si", 0.3333, 0.5, 0.413], ["Si", 0.5, 0.8333, 0.413], ["Si", 0.5, 0.3333, 0.413], ["Si", 0.6667, 0.6667, 0.413], ["Si", 0.8333, 0.0, 0.413], ["Si", 0.6667, 0.1667, 0.413], ["Si", 0.8333, 0.5, 0.413], ["Si", 0.0, 0.8333, 0.413], ["Si", 0.0, 0.3333, 0.413], ["C", 1.0, 0.5, 0.4], ["C", 0.1667, 0.8333, 0.4], ["C", 0.0, 0.0, 0.4], ["C", 0.1667, 0.3333, 0.4], ["C", 0.3333, 0.6667, 0.4], ["C", 0.3333, 0.1667, 0.4], ["C", 0.5, 0.5, 0.4], ["C", 0.6667, 0.8333, 0.4], ["C", 0.5, 1.0, 0.4], ["C", 0.6667, 0.3333, 0.4], ["C", 0.8333, 0.6667, 0.4], ["C", 0.8333, 0.1667, 0.4], ["Si", 1.0, 0.5, 0.3606], ["Si", 0.1667, 0.8333, 0.3606], ["Si", 0.0, 0.0, 0.3606], ["Si", 0.1667, 0.3333, 0.3606], ["Si", 0.3333, 0.6667, 0.3606], ["Si", 0.3333, 0.1667, 0.3606], ["Si", 0.5, 0.5, 0.3606], ["Si", 0.6667, 0.8333, 0.3606], ["Si", 0.5, 1.0, 0.3606], ["Si", 0.6667, 0.3333, 0.3606], ["Si", 0.8333, 0.6667, 0.3606], ["Si", 0.8333, 0.1667, 0.3606], ["C", 0.1667, 0.6667, 0.3475], ["C", 0.3333, 0.0, 0.3475], ["C", 0.1667, 0.1667, 0.3475], ["C", 0.3333, 0.5, 0.3475], ["C", 0.5, 0.8333, 0.3475], ["C", 0.5, 0.3333, 0.3475], ["C", 0.6667, 0.6667, 0.3475], ["C", 0.8333, 0.0, 0.3475], ["C", 0.6667, 0.1667, 0.3475], ["C", 0.8333, 0.5, 0.3475], ["C", 0.0, 0.8333, 0.3475], ["C", 0.0, 0.3333, 0.3475], ["H", 0.1667, 0.6667, 0.3252], ["H", 0.3333, 0.0, 0.3252], ["H", 0.1667, 0.1667, 0.3252], ["H", 0.3333, 0.5, 0.3252], ["H", 0.5, 0.8333, 0.3252], ["H", 0.5, 0.3333, 0.3252], ["H", 0.6667, 0.6667, 0.3252], ["H", 0.8333, 0.0, 0.3252], ["H", 0.6667, 0.1667, 0.3252], ["H", 0.8333, 0.5, 0.3252], ["H", 0.0, 0.8333, 0.3252], ["H", 0.0, 0.3333, 0.3252], ["Si", 0.997, 0.4945, 0.0007], ["Si", 0.1656, 0.834, 0.0], ["Si", 0.0016, 0.0018, 0.0001], ["Si", 0.17, 0.3388, 0.0001], ["Si", 0.3383, 0.6686, 0.0011], ["Si", 0.333, 0.1677, 0.0001], ["Si", 0.4911, 0.5012, 0.999], ["Si", 0.6654, 0.8356, 0.9998], ["Si", 0.5006, 0.0021, 0.0007], ["Si", 0.6696, 0.342, 0.9982], ["Si", 0.8307, 0.6669, 0.9999], ["Si", 0.8313, 0.1662, 0.9996], ["C", 0.1659, 0.6665, 0.0118], ["C", 0.3331, 0.0004, 0.0131], ["C", 0.1673, 0.1691, 0.0131], ["C", 0.3311, 0.5014, 0.0152], ["C", 0.5016, 0.837, 0.0141], ["C", 0.5, 0.3357, 0.0116], ["C", 0.6637, 0.6675, 0.0121], ["C", 0.8344, 0.0009, 0.0127], ["C", 0.6673, 0.1725, 0.0124], ["C", 0.834, 0.5025, 0.0133], ["C", 0.9984, 0.8333, 0.013], ["C", 0.9986, 0.3298, 0.0132], ["Si", 0.1664, 0.6666, 0.052], ["Si", 0.3334, 0.0001, 0.0524], ["Si", 0.1669, 0.1675, 0.0523], ["Si", 0.3331, 0.5, 0.053], ["Si", 0.5004, 0.8337, 0.0527], ["Si", 0.5001, 0.3338, 0.0516], ["Si", 0.6658, 0.6668, 0.0518], ["Si", 0.8337, 0.0002, 0.0522], ["Si", 0.667, 0.1684, 0.052], ["Si", 0.8331, 0.5002, 0.0523], ["Si", 0.9994, 0.8331, 0.0523], ["Si", 0.9996, 0.3322, 0.0524], ["C", 0.1667, 0.5, 0.0654], ["C", 0.3333, 0.8333, 0.0654], ["C", 0.1667, 1.0, 0.0654], ["C", 0.3333, 0.3333, 0.0654], ["C", 0.5, 0.6667, 0.0654], ["C", 0.5, 0.1667, 0.0654], ["C", 0.6667, 0.5, 0.0654], ["C", 0.8333, 0.8333, 0.0654], ["C", 0.6667, 1.0, 0.0654], ["C", 0.8333, 0.3333, 0.0654], ["C", 0.0, 0.6667, 0.0654], ["C", 0.0, 0.1667, 0.0654], ["Si", 0.1667, 0.5, 0.1048], ["Si", 0.3333, 0.8333, 0.1048], ["Si", 0.1667, 1.0, 0.1048], ["Si", 0.3333, 0.3333, 0.1048], ["Si", 0.5, 0.6667, 0.1048], ["Si", 0.5, 0.1667, 0.1048], ["Si", 0.6667, 0.5, 0.1048], ["Si", 0.8333, 0.8333, 0.1048], ["Si", 0.6667, 1.0, 0.1048], ["Si", 0.8333, 0.3333, 0.1048], ["Si", 0.0, 0.6667, 0.1048], ["Si", 0.0, 0.1667, 0.1048], ["C", 0.1667, 0.6667, 0.1179], ["C", 0.3333, 0.0, 0.1179], ["C", 0.1667, 0.1667, 0.1179], ["C", 0.3333, 0.5, 0.1179], ["C", 0.5, 0.8333, 0.1179], ["C", 0.5, 0.3333, 0.1179], ["C", 0.6667, 0.6667, 0.1179], ["C", 0.8333, 0.0, 0.1179], ["C", 0.6667, 0.1667, 0.1179], ["C", 0.8333, 0.5, 0.1179], ["C", 0.0, 0.8333, 0.1179], ["C", 0.0, 0.3333, 0.1179], ["Si", 0.1667, 0.6667, 0.1572], ["Si", 0.3333, 0.0, 0.1572], ["Si", 0.1667, 0.1667, 0.1572], ["Si", 0.3333, 0.5, 0.1572], ["Si", 0.5, 0.8333, 0.1572], ["Si", 0.5, 0.3333, 0.1572], ["Si", 0.6667, 0.6667, 0.1572], ["Si", 0.8333, 0.0, 0.1572], ["Si", 0.6667, 0.1667, 0.1572], ["Si", 0.8333, 0.5, 0.1572], ["Si", 0.0, 0.8333, 0.1572], ["Si", 0.0, 0.3333, 0.1572], ["C", 1.0, 0.5, 0.1701], ["C", 0.1667, 0.8333, 0.1701], ["C", 0.0, 0.0, 0.1701], ["C", 0.1667, 0.3333, 0.1701], ["C", 0.3333, 0.6667, 0.1701], ["C", 0.3333, 0.1667, 0.1701], ["C", 0.5, 0.5, 0.1701], ["C", 0.6667, 0.8333, 0.1701], ["C", 0.5, 1.0, 0.1701], ["C", 0.6667, 0.3333, 0.1701], ["C", 0.8333, 0.6667, 0.1701], ["C", 0.8333, 0.1667, 0.1701], ["Si", 1.0, 0.5, 0.2095], ["Si", 0.1667, 0.8333, 0.2095], ["Si", 0.0, 0.0, 0.2095], ["Si", 0.1667, 0.3333, 0.2095], ["Si", 0.3333, 0.6667, 0.2095], ["Si", 0.3333, 0.1667, 0.2095], ["Si", 0.5, 0.5, 0.2095], ["Si", 0.6667, 0.8333, 0.2095], ["Si", 0.5, 1.0, 0.2095], ["Si", 0.6667, 0.3333, 0.2095], ["Si", 0.8333, 0.6667, 0.2095], ["Si", 0.8333, 0.1667, 0.2095], ["C", 0.1667, 0.6667, 0.2227], ["C", 0.3333, 0.0, 0.2227], ["C", 0.1667, 0.1667, 0.2227], ["C", 0.3333, 0.5, 0.2227], ["C", 0.5, 0.8333, 0.2227], ["C", 0.5, 0.3333, 0.2227], ["C", 0.6667, 0.6667, 0.2227], ["C", 0.8333, 0.0, 0.2227], ["C", 0.6667, 0.1667, 0.2227], ["C", 0.8333, 0.5, 0.2227], ["C", 0.0, 0.8333, 0.2227], ["C", 0.0, 0.3333, 0.2227], ["H", 0.1667, 0.6667, 0.2449], ["H", 0.3333, 0.0, 0.2449], ["H", 0.1667, 0.1667, 0.2449], ["H", 0.3333, 0.5, 0.2449], ["H", 0.5, 0.8333, 0.2449], ["H", 0.5, 0.3333, 0.2449], ["H", 0.6667, 0.6667, 0.2449], ["H", 0.8333, 0.0, 0.2449], ["H", 0.6667, 0.1667, 0.2449], ["H", 0.8333, 0.5, 0.2449], ["H", 0.0, 0.8333, 0.2449], ["H", 0.0, 0.3333, 0.2449], ["Si", 0.5794, 0.0158, 0.8918], ["O", 0.7966, 0.4458, 0.7887], ["O", 0.6458, 0.5098, 0.9216], ["O", 0.3607, 0.6779, 0.6055], ["Nb", 0.1224, 0.696, 0.7204], ["Si", 0.7607, 0.2849, 0.777], ["O", 0.9124, 0.074, 0.8372], ["O", 0.3121, 0.1437, 0.966], ["O", 0.2671, 0.9807, 0.6501], ["O", 0.5224, 0.4937, 0.6021], ["O", 0.1616, 0.1555, 0.8704], ["O", 0.222, 0.3991, 0.7086], ["O", 0.6841, 0.5096, 0.6464], ["O", 0.8587, 0.3863, 0.6449], ["Nb", 0.2993, 0.0954, 0.8903], ["O", 0.833, 0.2228, 0.7987], ["O", 0.9626, 0.8956, 0.6558], ["O", 0.6751, 0.0392, 0.6921], ["O", 0.974, 0.9992, 0.6052], ["Si", 0.659, 0.9998, 0.9536], ["O", 0.2311, 0.9593, 0.8601], ["O", 0.8747, 0.5411, 0.8529], ["O", 0.2493, 0.871, 0.7035], ["O", 0.307, 0.0237, 0.7671], ["O", 0.416, 0.2939, 0.8969], ["O", 0.1604, 0.1838, 0.8059], ["O", 0.8045, 0.0127, 0.6477], ["Nb", 0.8813, 0.5684, 0.6325], ["O", 0.4599, 0.0671, 0.8963], ["Nb", 0.7328, 0.4558, 0.8257], ["Si", 0.1674, 0.0007, 0.9542], ["O", 0.5193, 0.6307, 0.6449], ["O", 0.0291, 0.6991, 0.654], ["O", 0.357, 0.6647, 0.9679], ["O", 0.5177, 0.0015, 0.9667], ["O", 0.6097, 0.9619, 0.8255], ["Si", 0.7529, 0.2569, 0.6243], ["O", 0.1787, 0.008, 0.9205], ["O", 0.9087, 0.5521, 0.9264], ["O", 0.1897, 0.4384, 0.6535], ["O", 0.8282, 0.1895, 0.6042], ["O", 0.8205, 0.6569, 0.9658], ["O", 0.9694, 0.137, 0.7352], ["Si", 0.014, 0.4813, 0.9351], ["Nb", 0.7784, 0.2322, 0.7072], ["O", 0.128, 0.751, 0.7589], ["O", 0.6896, 0.321, 0.6986], ["Nb", 0.1205, 0.2358, 0.8418], ["O", 0.1844, 0.3618, 0.9665], ["O", 0.457, 0.9946, 0.604], ["O", 0.6412, 0.1347, 0.6451], ["O", 0.0779, 0.5014, 0.7406], ["O", 0.9745, 0.4605, 0.9678], ["O", 0.9768, 0.7107, 0.7046], ["Si", 0.9521, 0.018, 0.6382], ["O", 0.6433, 0.9954, 0.9205], ["Si", 0.3112, 0.9933, 0.6175], ["Si", 0.143, 0.8916, 0.7736], ["Si", 0.1406, 0.4459, 0.6843], ["O", 0.0293, 0.934, 0.7594], ["Si", 0.4951, 0.4667, 0.9061], ["O", 0.4973, 0.8641, 0.8746], ["O", 0.5868, 0.1829, 0.7758], ["O", 0.1756, 0.8521, 0.6028], ["O", 0.0241, 0.0016, 0.9659], ["O", 0.1493, 0.6092, 0.8758], ["O", 0.5371, 0.5558, 0.8768], ["O", 0.6789, 0.3263, 0.6038], ["O", 0.2281, 0.4065, 0.7737], ["Si", 0.2176, 0.322, 0.637], ["Si", 0.475, 0.5386, 0.8458], ["O", 0.8401, 0.6679, 0.6032], ["Si", 0.7626, 0.5203, 0.9443], ["Nb", 0.7775, 0.1329, 0.8349], ["Si", 0.4732, 0.826, 0.8418], ["O", 0.514, 0.8594, 0.6491], ["O", 0.3943, 0.0848, 0.8179], ["Si", 0.505, 0.7461, 0.6257], ["O", 0.8056, 0.1432, 0.9655], ["O", 0.672, 0.2735, 0.8344], ["Nb", 0.9814, 0.4619, 0.8744], ["O", 0.947, 0.3619, 0.9089], ["O", 0.9917, 0.5308, 0.6033], ["O", 0.4828, 0.6845, 0.8346], ["O", 0.1652, 0.8555, 0.9659], ["O", 0.4597, 0.4988, 0.9664], ["O", 0.2148, 0.2016, 0.7483], ["O", 0.3228, 0.1403, 0.6036], ["Si", 0.3097, 0.513, 0.9498], ["O", 0.3068, 0.4106, 0.8423], ["O", 0.3785, 0.3512, 0.6448], ["Si", 0.5328, 0.4919, 0.6357], ["Si", 0.4306, 0.1471, 0.7864], ["O", 0.666, 0.8602, 0.9658], ["Si", 0.2657, 0.9281, 0.8291], ["Si", 0.2611, 0.2749, 0.7795], ["O", 0.1764, 0.6057, 0.6912], ["Si", 0.0681, 0.0573, 0.7355], ["O", 0.0937, 0.1668, 0.6478], ["O", 0.1894, 0.34, 0.6045], ["O", 0.1824, 0.5422, 0.9323], ["O", 0.3263, 0.8156, 0.8299], ["O", 0.8178, 0.2722, 0.7468], ["O", 0.1294, 0.8706, 0.8075], ["Nb", 0.1069, 0.3486, 0.7405], ["O", 0.5866, 0.5076, 0.8271], ["O", 0.0004, 0.3322, 0.8488], ["O", 0.7167, 0.1295, 0.8729], ["O", 0.4203, 0.2959, 0.7849], ["Nb", 0.1076, 0.8824, 0.677], ["O", 0.6844, 0.3723, 0.964], ["O", 0.3764, 0.4957, 0.92], ["Si", 0.6572, 0.0049, 0.6588], ["O", 0.9717, 0.3276, 0.6928], ["O", 0.0932, 0.0098, 0.7052], ["O", 0.6433, 0.8251, 0.6041]]}, "structure_after_r2scan": {"lattice_angstrom": [[9.228, 5.328, 0.0], [-9.228, 5.328, 0.0], [0.0, 0.0, 48.066]], "sites_fractional": [["Si", 0.9994, 0.5047, 0.5701], ["Si", 0.1653, 0.8331, 0.5689], ["Si", 0.995, 0.9986, 0.5712], ["Si", 0.1708, 0.3341, 0.5704], ["Si", 0.3375, 0.6677, 0.5712], ["Si", 0.3299, 0.1618, 0.5696], ["Si", 0.504, 0.4982, 0.5691], ["Si", 0.6627, 0.8322, 0.57], ["Si", 0.4919, 0.9978, 0.5697], ["Si", 0.6671, 0.3308, 0.5694], ["Si", 0.8331, 0.6662, 0.5695], ["Si", 0.8325, 0.1692, 0.57], ["C", 0.1696, 0.6671, 0.5577], ["C", 0.3302, 0.9988, 0.5553], ["C", 0.1639, 0.1645, 0.5577], ["C", 0.3361, 0.5008, 0.5575], ["C", 0.4985, 0.8345, 0.5571], ["C", 0.4988, 0.329, 0.5572], ["C", 0.6674, 0.6681, 0.5568], ["C", 0.8308, 0.0004, 0.558], ["C", 0.6635, 0.1633, 0.5571], ["C", 0.831, 0.4987, 0.5563], ["C", 0.9986, 0.8343, 0.5573], ["C", 0.0023, 0.3358, 0.5582], ["Si", 0.1677, 0.6667, 0.518], ["Si", 0.3329, 0.9998, 0.517], ["Si", 0.1659, 0.1657, 0.5181], ["Si", 0.3338, 0.5004, 0.518], ["Si", 0.4994, 0.8335, 0.5178], ["Si", 0.4997, 0.3321, 0.5177], ["Si", 0.667, 0.6671, 0.5177], ["Si", 0.8327, 1.0, 0.5181], ["Si", 0.6657, 0.1656, 0.5177], ["Si", 0.8327, 0.4996, 0.5175], ["Si", 0.9998, 0.8339, 0.5179], ["Si", 0.0007, 0.334, 0.5182], ["C", 0.1667, 0.5, 0.5048], ["C", 0.3333, 0.8333, 0.5048], ["C", 0.1667, 1.0, 0.5048], ["C", 0.3333, 0.3333, 0.5048], ["C", 0.5, 0.6667, 0.5048], ["C", 0.5, 0.1667, 0.5048], ["C", 0.6667, 0.5, 0.5048], ["C", 0.8333, 0.8333, 0.5048], ["C", 0.6667, 1.0, 0.5048], ["C", 0.8333, 0.3333, 0.5048], ["C", 0.0, 0.6667, 0.5048], ["C", 0.0, 0.1667, 0.5048], ["Si", 0.1667, 0.5, 0.4654], ["Si", 0.3333, 0.8333, 0.4654], ["Si", 0.1667, 1.0, 0.4654], ["Si", 0.3333, 0.3333, 0.4654], ["Si", 0.5, 0.6667, 0.4654], ["Si", 0.5, 0.1667, 0.4654], ["Si", 0.6667, 0.5, 0.4654], ["Si", 0.8333, 0.8333, 0.4654], ["Si", 0.6667, 1.0, 0.4654], ["Si", 0.8333, 0.3333, 0.4654], ["Si", 0.0, 0.6667, 0.4654], ["Si", 0.0, 0.1667, 0.4654], ["C", 0.1667, 0.6667, 0.4522], ["C", 0.3333, 0.0, 0.4522], ["C", 0.1667, 0.1667, 0.4522], ["C", 0.3333, 0.5, 0.4522], ["C", 0.5, 0.8333, 0.4522], ["C", 0.5, 0.3333, 0.4522], ["C", 0.6667, 0.6667, 0.4522], ["C", 0.8333, 0.0, 0.4522], ["C", 0.6667, 0.1667, 0.4522], ["C", 0.8333, 0.5, 0.4522], ["C", 0.0, 0.8333, 0.4522], ["C", 0.0, 0.3333, 0.4522], ["Si", 0.1667, 0.6667, 0.413], ["Si", 0.3333, 0.0, 0.413], ["Si", 0.1667, 0.1667, 0.413], ["Si", 0.3333, 0.5, 0.413], ["Si", 0.5, 0.8333, 0.413], ["Si", 0.5, 0.3333, 0.413], ["Si", 0.6667, 0.6667, 0.413], ["Si", 0.8333, 0.0, 0.413], ["Si", 0.6667, 0.1667, 0.413], ["Si", 0.8333, 0.5, 0.413], ["Si", 0.0, 0.8333, 0.413], ["Si", 0.0, 0.3333, 0.413], ["C", 1.0, 0.5, 0.4], ["C", 0.1667, 0.8333, 0.4], ["C", 0.0, 0.0, 0.4], ["C", 0.1667, 0.3333, 0.4], ["C", 0.3333, 0.6667, 0.4], ["C", 0.3333, 0.1667, 0.4], ["C", 0.5, 0.5, 0.4], ["C", 0.6667, 0.8333, 0.4], ["C", 0.5, 1.0, 0.4], ["C", 0.6667, 0.3333, 0.4], ["C", 0.8333, 0.6667, 0.4], ["C", 0.8333, 0.1667, 0.4], ["Si", 1.0, 0.5, 0.3606], ["Si", 0.1667, 0.8333, 0.3606], ["Si", 0.0, 0.0, 0.3606], ["Si", 0.1667, 0.3333, 0.3606], ["Si", 0.3333, 0.6667, 0.3606], ["Si", 0.3333, 0.1667, 0.3606], ["Si", 0.5, 0.5, 0.3606], ["Si", 0.6667, 0.8333, 0.3606], ["Si", 0.5, 1.0, 0.3606], ["Si", 0.6667, 0.3333, 0.3606], ["Si", 0.8333, 0.6667, 0.3606], ["Si", 0.8333, 0.1667, 0.3606], ["C", 0.1667, 0.6667, 0.3475], ["C", 0.3333, 0.0, 0.3475], ["C", 0.1667, 0.1667, 0.3475], ["C", 0.3333, 0.5, 0.3475], ["C", 0.5, 0.8333, 0.3475], ["C", 0.5, 0.3333, 0.3475], ["C", 0.6667, 0.6667, 0.3475], ["C", 0.8333, 0.0, 0.3475], ["C", 0.6667, 0.1667, 0.3475], ["C", 0.8333, 0.5, 0.3475], ["C", 0.0, 0.8333, 0.3475], ["C", 0.0, 0.3333, 0.3475], ["H", 0.1667, 0.6667, 0.3252], ["H", 0.3333, 0.0, 0.3252], ["H", 0.1667, 0.1667, 0.3252], ["H", 0.3333, 0.5, 0.3252], ["H", 0.5, 0.8333, 0.3252], ["H", 0.5, 0.3333, 0.3252], ["H", 0.6667, 0.6667, 0.3252], ["H", 0.8333, 0.0, 0.3252], ["H", 0.6667, 0.1667, 0.3252], ["H", 0.8333, 0.5, 0.3252], ["H", 0.0, 0.8333, 0.3252], ["H", 0.0, 0.3333, 0.3252], ["Si", 0.9981, 0.4934, 0.0006], ["Si", 0.1663, 0.8321, 0.0005], ["Si", 0.003, 0.0005, 0.9999], ["Si", 0.1701, 0.3372, 0.0002], ["Si", 0.3382, 0.6671, 0.0011], ["Si", 0.3339, 0.1665, 0.0002], ["Si", 0.492, 0.5002, 0.9993], ["Si", 0.6662, 0.8336, 0.0003], ["Si", 0.5015, 0.0004, 0.0006], ["Si", 0.6704, 0.3402, 0.9987], ["Si", 0.831, 0.6658, 0.0004], ["Si", 0.832, 0.1648, 0.9997], ["C", 0.1664, 0.6649, 0.0119], ["C", 0.3343, 0.9994, 0.0131], ["C", 0.168, 0.1682, 0.0129], ["C", 0.3316, 0.5002, 0.0151], ["C", 0.5015, 0.8353, 0.014], ["C", 0.5007, 0.3347, 0.0116], ["C", 0.6642, 0.6659, 0.0124], ["C", 0.8358, 0.9998, 0.0126], ["C", 0.6676, 0.1709, 0.0124], ["C", 0.8352, 0.5015, 0.0133], ["C", 0.999, 0.8322, 0.013], ["C", 0.999, 0.3288, 0.0131], ["Si", 0.1664, 0.6662, 0.052], ["Si", 0.3339, 0.9999, 0.0524], ["Si", 0.1668, 0.1672, 0.0522], ["Si", 0.3331, 0.4998, 0.053], ["Si", 0.5002, 0.8334, 0.0527], ["Si", 0.5, 0.3334, 0.0517], ["Si", 0.6657, 0.6665, 0.052], ["Si", 0.8343, 0.0, 0.0521], ["Si", 0.6669, 0.1681, 0.052], ["Si", 0.8335, 0.5, 0.0524], ["Si", 0.9994, 0.8329, 0.0523], ["Si", 0.9996, 0.3319, 0.0523], ["C", 0.1667, 0.5, 0.0654], ["C", 0.3333, 0.8333, 0.0654], ["C", 0.1667, 1.0, 0.0654], ["C", 0.3333, 0.3333, 0.0654], ["C", 0.5, 0.6667, 0.0654], ["C", 0.5, 0.1667, 0.0654], ["C", 0.6667, 0.5, 0.0654], ["C", 0.8333, 0.8333, 0.0654], ["C", 0.6667, 1.0, 0.0654], ["C", 0.8333, 0.3333, 0.0654], ["C", 0.0, 0.6667, 0.0654], ["C", 0.0, 0.1667, 0.0654], ["Si", 0.1667, 0.5, 0.1048], ["Si", 0.3333, 0.8333, 0.1048], ["Si", 0.1667, 1.0, 0.1048], ["Si", 0.3333, 0.3333, 0.1048], ["Si", 0.5, 0.6667, 0.1048], ["Si", 0.5, 0.1667, 0.1048], ["Si", 0.6667, 0.5, 0.1048], ["Si", 0.8333, 0.8333, 0.1048], ["Si", 0.6667, 1.0, 0.1048], ["Si", 0.8333, 0.3333, 0.1048], ["Si", 0.0, 0.6667, 0.1048], ["Si", 0.0, 0.1667, 0.1048], ["C", 0.1667, 0.6667, 0.1179], ["C", 0.3333, 0.0, 0.1179], ["C", 0.1667, 0.1667, 0.1179], ["C", 0.3333, 0.5, 0.1179], ["C", 0.5, 0.8333, 0.1179], ["C", 0.5, 0.3333, 0.1179], ["C", 0.6667, 0.6667, 0.1179], ["C", 0.8333, 0.0, 0.1179], ["C", 0.6667, 0.1667, 0.1179], ["C", 0.8333, 0.5, 0.1179], ["C", 0.0, 0.8333, 0.1179], ["C", 0.0, 0.3333, 0.1179], ["Si", 0.1667, 0.6667, 0.1572], ["Si", 0.3333, 0.0, 0.1572], ["Si", 0.1667, 0.1667, 0.1572], ["Si", 0.3333, 0.5, 0.1572], ["Si", 0.5, 0.8333, 0.1572], ["Si", 0.5, 0.3333, 0.1572], ["Si", 0.6667, 0.6667, 0.1572], ["Si", 0.8333, 0.0, 0.1572], ["Si", 0.6667, 0.1667, 0.1572], ["Si", 0.8333, 0.5, 0.1572], ["Si", 0.0, 0.8333, 0.1572], ["Si", 0.0, 0.3333, 0.1572], ["C", 1.0, 0.5, 0.1701], ["C", 0.1667, 0.8333, 0.1701], ["C", 0.0, 0.0, 0.1701], ["C", 0.1667, 0.3333, 0.1701], ["C", 0.3333, 0.6667, 0.1701], ["C", 0.3333, 0.1667, 0.1701], ["C", 0.5, 0.5, 0.1701], ["C", 0.6667, 0.8333, 0.1701], ["C", 0.5, 1.0, 0.1701], ["C", 0.6667, 0.3333, 0.1701], ["C", 0.8333, 0.6667, 0.1701], ["C", 0.8333, 0.1667, 0.1701], ["Si", 1.0, 0.5, 0.2095], ["Si", 0.1667, 0.8333, 0.2095], ["Si", 0.0, 0.0, 0.2095], ["Si", 0.1667, 0.3333, 0.2095], ["Si", 0.3333, 0.6667, 0.2095], ["Si", 0.3333, 0.1667, 0.2095], ["Si", 0.5, 0.5, 0.2095], ["Si", 0.6667, 0.8333, 0.2095], ["Si", 0.5, 1.0, 0.2095], ["Si", 0.6667, 0.3333, 0.2095], ["Si", 0.8333, 0.6667, 0.2095], ["Si", 0.8333, 0.1667, 0.2095], ["C", 0.1667, 0.6667, 0.2227], ["C", 0.3333, 0.0, 0.2227], ["C", 0.1667, 0.1667, 0.2227], ["C", 0.3333, 0.5, 0.2227], ["C", 0.5, 0.8333, 0.2227], ["C", 0.5, 0.3333, 0.2227], ["C", 0.6667, 0.6667, 0.2227], ["C", 0.8333, 0.0, 0.2227], ["C", 0.6667, 0.1667, 0.2227], ["C", 0.8333, 0.5, 0.2227], ["C", 0.0, 0.8333, 0.2227], ["C", 0.0, 0.3333, 0.2227], ["H", 0.1667, 0.6667, 0.2449], ["H", 0.3333, 0.0, 0.2449], ["H", 0.1667, 0.1667, 0.2449], ["H", 0.3333, 0.5, 0.2449], ["H", 0.5, 0.8333, 0.2449], ["H", 0.5, 0.3333, 0.2449], ["H", 0.6667, 0.6667, 0.2449], ["H", 0.8333, 0.0, 0.2449], ["H", 0.6667, 0.1667, 0.2449], ["H", 0.8333, 0.5, 0.2449], ["H", 0.0, 0.8333, 0.2449], ["H", 0.0, 0.3333, 0.2449], ["Si", 0.5994, 0.0053, 0.8909], ["O", 0.8082, 0.4245, 0.7884], ["O", 0.647, 0.5058, 0.9224], ["O", 0.3623, 0.6762, 0.6056], ["Nb", 0.1366, 0.6918, 0.7207], ["Si", 0.776, 0.2639, 0.7776], ["O", 0.9383, 0.0523, 0.8348], ["O", 0.3148, 0.1413, 0.966], ["O", 0.274, 0.9746, 0.6503], ["O", 0.5248, 0.4928, 0.6021], ["O", 0.1907, 0.1375, 0.8668], ["O", 0.2446, 0.3992, 0.706], ["O", 0.686, 0.5061, 0.6463], ["O", 0.8607, 0.382, 0.6446], ["Nb", 0.317, 0.0814, 0.8908], ["O", 0.8593, 0.2101, 0.7984], ["O", 0.9738, 0.8963, 0.6563], ["O", 0.682, 0.035, 0.6921], ["O", 0.9768, 0.9957, 0.6052], ["Si", 0.6625, 0.9954, 0.954], ["O", 0.2445, 0.93, 0.8624], ["O", 0.919, 0.5404, 0.8492], ["O", 0.2592, 0.8666, 0.7042], ["O", 0.3269, 0.0047, 0.7694], ["O", 0.4189, 0.2787, 0.8997], ["O", 0.185, 0.1744, 0.8021], ["O", 0.8087, 0.0058, 0.6478], ["Nb", 0.8823, 0.5634, 0.6319], ["O", 0.4874, 0.0674, 0.8943], ["Nb", 0.7599, 0.445, 0.8258], ["Si", 0.1721, 0.997, 0.9544], ["O", 0.522, 0.6287, 0.6448], ["O", 0.0322, 0.6935, 0.6541], ["O", 0.3558, 0.6612, 0.9678], ["O", 0.521, 0.9987, 0.9663], ["O", 0.6334, 0.947, 0.825], ["Si", 0.7543, 0.2523, 0.6241], ["O", 0.1913, 0.9973, 0.9203], ["O", 0.9108, 0.554, 0.9275], ["O", 0.1957, 0.4384, 0.6523], ["O", 0.8291, 0.1851, 0.6041], ["O", 0.8188, 0.6555, 0.9663], ["O", 0.0053, 0.1437, 0.7376], ["Si", 0.0179, 0.4861, 0.9348], ["Nb", 0.792, 0.2284, 0.7068], ["O", 0.1351, 0.7352, 0.76], ["O", 0.7066, 0.3215, 0.6987], ["Nb", 0.1452, 0.2176, 0.8387], ["O", 0.185, 0.3594, 0.9665], ["O", 0.4598, 0.9935, 0.6039], ["O", 0.6464, 0.1309, 0.6454], ["O", 0.103, 0.491, 0.7414], ["O", 0.9793, 0.4584, 0.9674], ["O", 0.9877, 0.7011, 0.7053], ["Si", 0.958, 0.0152, 0.6381], ["O", 0.6542, 0.9867, 0.9206], ["Si", 0.3136, 0.9903, 0.6172], ["Si", 0.1592, 0.8788, 0.7751], ["Si", 0.1518, 0.4428, 0.6835], ["O", 0.0544, 0.9321, 0.7606], ["Si", 0.4941, 0.4541, 0.9074], ["O", 0.5135, 0.8533, 0.8738], ["O", 0.6043, 0.1502, 0.7797], ["O", 0.1773, 0.8496, 0.6029], ["O", 0.0285, 0.9993, 0.9654], ["O", 0.1906, 0.5908, 0.8732], ["O", 0.5363, 0.5366, 0.8774], ["O", 0.6813, 0.3241, 0.604], ["O", 0.2827, 0.4094, 0.7713], ["Si", 0.2214, 0.3193, 0.6362], ["Si", 0.4933, 0.5238, 0.8454], ["O", 0.8421, 0.6653, 0.6034], ["Si", 0.7644, 0.5187, 0.9453], ["Nb", 0.8055, 0.1145, 0.8343], ["Si", 0.4933, 0.8128, 0.8411], ["O", 0.5176, 0.8563, 0.6492], ["O", 0.4073, 0.0724, 0.8207], ["Si", 0.5069, 0.7437, 0.6254], ["O", 0.8076, 0.1402, 0.9655], ["O", 0.7053, 0.266, 0.8362], ["Nb", 0.0168, 0.4543, 0.8712], ["O", 0.9551, 0.3735, 0.9067], ["O", 0.9925, 0.5277, 0.6032], ["O", 0.5024, 0.6705, 0.8343], ["O", 0.1674, 0.8515, 0.9661], ["O", 0.4611, 0.4982, 0.9665], ["O", 0.2516, 0.1933, 0.7465], ["O", 0.3222, 0.1367, 0.6038], ["Si", 0.3115, 0.5093, 0.9501], ["O", 0.3285, 0.3937, 0.839], ["O", 0.3817, 0.3484, 0.6446], ["Si", 0.5353, 0.4899, 0.6355], ["Si", 0.4507, 0.1266, 0.7888], ["O", 0.6676, 0.8557, 0.9662], ["Si", 0.2803, 0.9103, 0.8307], ["Si", 0.2996, 0.2684, 0.7775], ["O", 0.1874, 0.6018, 0.6913], ["Si", 0.0943, 0.0534, 0.7362], ["O", 0.0972, 0.1658, 0.6478], ["O", 0.1913, 0.3357, 0.604], ["O", 0.1854, 0.5414, 0.9317], ["O", 0.348, 0.8037, 0.8286], ["O", 0.8217, 0.2566, 0.7462], ["O", 0.1446, 0.8567, 0.809], ["Nb", 0.1495, 0.3519, 0.7401], ["O", 0.6121, 0.4946, 0.8291], ["O", 0.0251, 0.309, 0.8478], ["O", 0.7433, 0.1081, 0.8721], ["O", 0.4532, 0.2811, 0.785], ["Nb", 0.1132, 0.8721, 0.6765], ["O", 0.6868, 0.37, 0.9644], ["O", 0.373, 0.4833, 0.9201], ["Si", 0.6622, 0.0005, 0.6588], ["O", 0.9862, 0.3223, 0.6925], ["O", 0.1017, 0.9997, 0.7056], ["O", 0.6449, 0.823, 0.604]]}, "definitions": "The barrier for holes is the channel's valence edge less the insulator's, and that for electrons is the insulator's conduction edge less the channel's. By our own rule, the glass's valence edge passes over one filled level for every 20 anions, which in oxides usually puts it 0.2 to 0.7 eV under the highest, and with nitrogen can put it further. Its conduction edge passes over up to as many empty levels that are spread over fewer than ten atoms.", "run_times": ["r²SCAN and HSE06 on the channel's crystal (8 atoms): 8 s on 16 vCPUs (Intel Xeon).", "melt, quench and vibrations of the glass with PET-MAD, 6 runs (107 atoms): 1,964 to 2,079 s each on 4 vCPUs (AMD EPYC).", "r²SCAN relaxation of the glass in the DFT code, 6 runs (107 atoms): 195 to 845 s each on 16 vCPUs (AMD EPYC).", "levels of the glass in the DFT code, once with HSE06 and twice with dielectric-dependent PBE0, 6 runs (107 atoms): 280 to 565 s each on 16 vCPUs (AMD EPYC, Intel Xeon).", "melt and quench of the insulator on the channel with PET-MAD, 10 runs (284 atoms): 806 to 1,575 s each on 16 vCPUs (AMD EPYC, Intel Xeon).", "r²SCAN relaxation of the stack in the DFT code, 10 runs (380 atoms): 199 to 353 s each on 16 vCPUs (AMD EPYC, Intel Xeon)."]}